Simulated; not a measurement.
{"step": "SiH3Cl* → SiH2Cl* + H*", "covered_by": "F*, 12 in the cell, or 12.3 a nm²", "face": "CsCl-type RuSi(110)", "about": "Part of a network of reactions for the thermal atomic layer deposition of RuSi on itself. The slab was cut from the crystal at rev-vdW-DF2's lattice (a = 2.931 Å), and is 6.3 Å thick, with its lowest 50% of atoms held and Ru and Si outermost. In rev-vdW-DF2 it had the lowest surface energy of 8 endings of 5 low-index faces that aren't polar, each in its smallest cell, at chemical potentials midway between those of the film's equilibria with its two neighbouring solids. In rev-vdW-DF2's tests of this slab with Cl, CO and an adatom, a finer k-mesh than the energies' moved an energy of adsorption by up to 0.03 eV (1.5%), a wider cell (where the site was the same) by 0.02 eV (1.1%), and more held layers by 0.04 eV (2.2%), where the percentages are of those energies' mean size. The film is taken to be this form of the crystal, though it may grow in another, or be amorphous.", "method": "Plane-wave PAW DFT in our DFT code. rev-vdW-DF2 made the structures and vibrations, from starts that learned potentials proposed, and r²SCAN+rVV10, optB88-vdW and RPBE are single points on those structures. optB88-vdW is close kin to rev-vdW-DF2, so their agreement shows little. RPBE has no dispersion, so it binds large fragments too weakly, to the slab and to each other. A star marks what is adsorbed. Energies are electronic, with no zero-point energy unless they say so. PET-MAD ran with D3 dispersion. The slab is Ru32Si32, with its lowest 32 atoms held, in a cell of 0.97 nm² by 25 Å, with a dipole correction. Its k-mesh is 2×2 shifted for structures and 3×3 for energies, which are extrapolated from a Gaussian smearing of 0.2 eV. Each energy had a search for lower electronic states. rev-vdW-DF2's also tested for a magnet, and the other methods have spin only where it found one. In a bond or a structure the slab's atoms are marked (s) and the layer's (l), and z is from the slab's highest atom under the layer alone. Atoms count as bonded within 1.22 times the sum of their covalent radii plus 0.1 Å, and hollows of different stacking aren't told apart. Wavenumbers are with the slab held still, so by the reduced mass the stretch of a bond to one of its atoms is too low, by up to about half where that atom is much the lighter. The layer is held still too, so the stretch of a heavy atom's bond to one of its light atoms can be several times too low. The layer's copies are spectators, and whatever the equation names is added to them. Every structure has that same count, which stay whole on the slab but are arranged anew, and its energy is taken against the layer alone, as its own search arranged it, which needn't be the lowest way. What is added can squeeze the spectators into the rest of a small cell, which can cost more than on a wide face at this coverage. Only a metal atom that is added, bare or in a complex, may bond to spectators, and not if one of its ligands is their like. Any other bond to one counts as another species, and so as another step. Whether such a layer would form, or last at a process's temperature, isn't tested here. Each reactant and product is at its lowest found, in a cell of its own with the whole layer. But SiH3Cl* was sought by landing the free molecule, so a lower form may lie behind a barrier. A path may pass through such a form, and the values still count from the given one.", "the_layer_alone_in_rev-vdW-DF2": {"copies_by_their_bonds": {"F to 1 Si": 10, "F to 1 Ru and 1 Si": 2}, "it_rebuilds_the_face": "It moves atoms of the slab by up to about 1.7 Å."}, "search": "The learned potential PET-MAD began 18 scans and 40 guesses with the bonds half made, tried tops in 32 further arrangements of the spectators, and refined the lowest.", "known_errors": ["Against 15 barriers of small molecules on Ru, Rh, Ir and NiAl, derived from measurements (three are those of functionals that match molecular beams, one of them RPBE), the mean absolute error was 0.41 eV (46% of the mean size) in rev-vdW-DF2, 0.50 (55%) in r²SCAN+rVV10, 0.35 (39%) in optB88-vdW and 0.16 (18%) in RPBE. On average rev-vdW-DF2 put the 7 from the gas 0.56 eV (77%) too low, the 5 splittings on the surface 0.29 eV (31%) too low and the 3 recombinations 0.28 eV (22%) too high. In rev-vdW-DF2, 29 differences between them of over 0.2 eV (0.87 on average) were 58% off, and 86% had the right sign. So rev-vdW-DF2 missed our pass mark (0.2 eV and 25%, with differences under 50% off and 85% right in sign). RPBE met it. Trends between faces are barely tested. No measured case had a halogen, a precursor or a large ligand, or was on Mo or a silicide.", "That check is of clean faces. Among spectators only two values were checked, water's binding among O on Ru and CO's barrier to burning among O on Rh (with 0.44 of a layer, against the measured 0.5), and the mean absolute error was 0.18 eV (20% of the mean size) in rev-vdW-DF2, 0.33 (37%) in r²SCAN+rVV10, 0.18 (21%) in optB88-vdW and 0.27 (30%) in RPBE. These are too few for a pass.", "A lower arrangement may exist. A fragment that is no step's reactant has seldom had such a start.", "Of 161 random states and tops on covered faces, a search twice as long from another seed found one lower by over 0.1 eV for 29 (18%), by 1.12 eV at most, and only a higher one for 25. It found one for 1 of the 2 that had none.", "In 14 random cases with no spin in the narrower cells, VASP's r²SCAN+rVV10 gave the saddles' heights over their two ends within 0.008 eV of this program's on average (1.0% of their mean size), and 0.04 eV at worst."], "outcome": "Its barrier is unknown, which doesn't show that the step is slow. At the top that was found, a spectator had reacted or been pushed off, or an atom of the slab had left its site. That may mean that the layer leaves it no room or reacts with it, or only that the search failed.", "reaction_energy_eV": {"covered": {"rev-vdW-DF2": -0.46, "r²SCAN+rVV10": -0.76, "optB88-vdW": -0.15, "RPBE": 0.08, "range": "0.84 eV, 232% of their mean size (0.61 eV without RPBE)", "signs": "differ, but only by RPBE's"}, "clean": {"rev-vdW-DF2": -0.01, "r²SCAN+rVV10": 0.03, "optB88-vdW": -0.04, "RPBE": 0.01}}, "notes": ["SiH3Cl* is bound differently on the clean face (Si to 2 Ru; H to 1 Ru (×2)), so the two faces' values are of unlike states."], "doubts": ["Some of these results are doubtful; see the notes after them."], "notes_on_the_results": {"doubts": ["SiH3Cl*, with the layer, moves an atom of the slab by about 2.23 Å, so it doesn't simply lie on the face as that was cut.", "In rev-vdW-DF2 3 of 5 starts of SiH3Cl* didn't stay as they were. The lowest of those moved an atom of the surface by 2.3 Å, 0.19 eV below the given state, which may be short-lived.", "On PET-MAD 30 of 112 starts of SiH3Cl* broke up, so it may split where it reaches the slab, as most of those starts put it in a ready hole in the layer. Its state is only the lowest that stayed whole.", "In rev-vdW-DF2 1 of 2 starts of SiH3Cl* on the clean face didn't stay as they were. The lowest of those became SiH2Cl* + H*, 0.56 eV above the given state, which may be short-lived.", "On PET-MAD 25 of 40 starts of SiH3Cl* on the clean face broke up, so it may split as it lands. Its state is only the lowest that stayed whole.", "H*, with the layer, moves an atom of the slab by about 2.11 Å, so it doesn't simply lie on the face as that was cut.", "In rev-vdW-DF2 2 of 5 starts of H* didn't stay as they were. The lowest of those moved an atom of the surface by 2.4 Å, 0.26 eV above the given state.", "SiH2Cl*, with the layer, moves an atom of the slab by about 1.89 Å, so it doesn't simply lie on the face as that was cut.", "In rev-vdW-DF2 3 of 5 starts of SiH2Cl* didn't stay as they were. The lowest of those moved an atom of the surface by 2.4 Å, 0.80 eV below the given state, which may be short-lived."]}, "run_times": ["a search for a fragment's layers with the learned potential PET-MAD (84 atoms): 1,757 s on 16 vCPUs (AMD EPYC).", "anneals by molecular dynamics, and relaxations with a learned potential, and not DFT (76 atoms): 115 s on one shared H100.", "relaxations with a learned potential, and not DFT (76 atoms): 3 s on one shared H100.", "rev-vdW-DF2 relaxation of a slab in our DFT code, 4 runs (76 atoms): 64 to 122 s each on 16 vCPUs (AMD EPYC).", "rev-vdW-DF2 single point on a slab in our DFT code, with a search for lower electronic states, 3 runs (76 to 81 atoms): 27 to 317 s each on 16 vCPUs (AMD EPYC, Intel Xeon).", "a search for a fragment's poses with the learned potential PET-MAD (69 atoms): 256 s on 16 vCPUs (AMD EPYC).", "a search for a step's saddles with the learned potential PET-MAD, 2 runs (69 to 81 atoms): 638 to 866 s each on 16 vCPUs (AMD EPYC, Intel Xeon).", "a search for a fragment's poses among spectators with the learned potential PET-MAD (81 atoms): 1,368 s on 16 vCPUs (Intel Xeon).", "rev-vdW-DF2 search for a saddle and its ends in our DFT code, with the learned potential PET-MAD choosing the steps (81 atoms): 463 s on 16 vCPUs (AMD EPYC).", "r²SCAN+rVV10 single point on a slab in our DFT code, with a search for lower electronic states, 2 runs (76 to 81 atoms): 95 to 138 s each on 16 vCPUs (AMD EPYC).", "optB88-vdW single point on a slab in our DFT code, with a search for lower electronic states, 2 runs (76 to 81 atoms): 38 to 39 s each on 16 vCPUs (AMD EPYC).", "RPBE single point on a slab in our DFT code, with a search for lower electronic states, 2 runs (76 to 81 atoms): 25 to 33 s each on 16 vCPUs (AMD EPYC).", "rev-vdW-DF2 force constants of an adsorbate by finite differences in our DFT code (81 atoms): 427 s on 16 vCPUs (Intel Xeon)."]}